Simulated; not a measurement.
{"formula": "Fe4As5O13", "space_group": "P-1", "property": "orbital make-up of the electronic states", "method": {"name": "r²SCAN+U (U = 2.5 eV on Fe), with Löwdin's projections of the states", "program": "our DFT code", "known_error": "In our tests on eleven compounds of Cr to Ni, VASP's U, which acts on other orbitals than our DFT code's, gave the d states 1 to 9 points more of the valence edge, in one made the lowest empty state another band's, and moved the d states' centre up by up to 0.4 eV and the anion's p down by up to 0.6 in the five where those were compared, while another choice of orbitals often changes a share by 10 to 60% of itself."}, "notes": ["Our DFT code projects the states on free atoms' orbitals, made orthogonal by Löwdin's method, and our own script averages over energy, so counts and shares are approximate.", "A shell's centre is the mean energy of the middle 80% of its filled states, over all its element's atoms, and its marks are the means around their 10% and 90% points. Its count includes its share of the bonds, so a formally empty shell has one too.", "What a shell has below the lowest energy that is counted, as in the 2s bands of N, O and F, is left out, so its count can be short.", "Energies are from the valence-band top, and states are counted down to −12 eV, or −17 for As 4s. A shell may have gaps between its marks, so its centre is a mean and needn't be a level. Weight in a distant band can pull a mark far out, and the centre too.", "The U lowers the filled states of the shell that it acts on and raises the empty ones, so these figures depend on its size.", "The shares of the highest filled and the lowest empty state are means over any states that are degenerate with them. Those within 0.3 eV can differ, since a flatter band nearby can outweigh that state.", "The rest of the states lies in shells that aren't named, such as most elements' outer s, or in no orbital, as between the atoms. Most metals' empty p shells aren't projected on, so their neighbours' counts and shares take in part of that weight.", "The remaining notes are on the crystal's structure and ground state.", "In our tests on oxides, the gap in r²SCAN with a U missed measured ones by 0.5 eV on average, and was about as often too wide as too narrow.", "r²SCAN+U can choose the wrong magnetic order, or give one to a crystal that really has none."], "caution": "The crystal's structure or ground state is in some doubt; see the notes after the results.", "structure": {"cell": {"a": 9.02, "b": 9.176, "c": 9.186, "alpha": 94.14, "beta": 115.94, "gamma": 112.76}, "sites": [["Fe", "1a", 0, 0, 0], ["Fe", "1b", 0, 0, 0.5], ["Fe", "2i", 0.2669, 0.2016, 0.3827], ["Fe", "2i", 0.3494, 0.3835, 0.8035], ["Fe", "2i", 0.4688, 0.218, 0.106], ["As", "2i", 0.1007, 0.7962, 0.3008], ["As", "2i", 0.1609, 0.8379, 0.8317], ["As", "2i", 0.2138, 0.4303, 0.0968], ["As", "2i", 0.2962, 0.5506, 0.5399], ["As", "2i", 0.4681, 0.0964, 0.7383], ["O", "2i", 0.0052, 0.1493, 0.3546], ["O", "2i", 0.0186, 0.3665, 0.8914], ["O", "2i", 0.0936, 0.2059, 0.6855], ["O", "2i", 0.1399, 0.9697, 0.2219], ["O", "2i", 0.1435, 0.2388, 0.1479], ["O", "2i", 0.2186, 0.0207, 0.9709], ["O", "2i", 0.2632, 0.0658, 0.5514], ["O", "2i", 0.2923, 0.5656, 0.7341], ["O", "2i", 0.3658, 0.9177, 0.8006], ["O", "2i", 0.3724, 0.4105, 0.0378], ["O", "2i", 0.376, 0.3964, 0.5818], ["O", "2i", 0.4739, 0.2441, 0.8761], ["O", "2i", 0.4908, 0.2651, 0.3709]], "relaxed_in": "r²SCAN+U (U = 2.5 eV on Fe)", "starting_structure": "a measured one from the Crystallography Open Database"}, "values": {"filled_shells": {"Fe 3d": {"electrons_per_atom": 5.8, "centre_eV": -5.95, "lower_mark_eV": -8.1, "upper_mark_eV": -1.7}, "As 4s": {"electrons_per_atom": 1.3, "centre_eV": -7.72, "lower_mark_eV": -11.5, "upper_mark_eV": -1.4}, "As 4p": {"electrons_per_atom": 1.7, "centre_eV": -4.6, "lower_mark_eV": -7.5, "upper_mark_eV": -1.4}, "O 2p": {"electrons_per_atom": 5.1, "centre_eV": -4.2, "lower_mark_eV": -8.0, "upper_mark_eV": -1.8}}, "shares_within_0.3_eV_of_the_valence_band_top_percent": {"Fe 3d": 91, "O 2p": 6, "As 4p": 2, "the rest": 1}, "shares_within_0.3_eV_of_the_conduction_band_bottom_percent": {"Fe 3d": 90, "O 2p": 6, "As 4p": 2, "the rest": 2}, "shares_of_the_highest_filled_state_percent": {"Fe 3d": 91, "O 2p": 6, "As 4p": 2, "As 4s": 1, "the rest": 1}, "shares_of_the_lowest_empty_state_percent": {"Fe 3d": 90, "O 2p": 6, "As 4p": 2, "the rest": 2}, "other_spins_edge_below_the_valence_band_top_eV": 0.58, "other_spins_edge_above_the_conduction_band_bottom_eV": 0.2, "top_and_bottom_have_opposite_spins": false}, "ground_state": {"method": "r²SCAN+U", "program": "our DFT code", "energy_above_hull_meV_per_atom": 0, "magnetic_order": "ferrimagnetic", "kind_of_order_is_decided_in_this_method": false}, "notes_on_the_results": {"notes": ["The remaining notes are on the crystal's structure and ground state.", "The magnetic order is undecided, since the lowest states are too close to rank with confidence.", "The electrons with a U may settle in several states, and this is the lowest that a search found in this cell."]}, "run_times": {"this_property": ["Our DFT code, r²SCAN+U single point with density of states (44 atoms, 48 k-points, 392-point k-mesh for the density of states, spin-polarised): 10 min on 16 vCPUs (AMD EPYC)."]}}